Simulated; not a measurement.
{"step": "(CH3)2NNH2* → N(CH3)2* + NH2*", "covered_by": "CH3*, 6 in the cell, or 5.9 a nm²", "face": "Ru(0001)", "about": "Part of a network of reactions for the thermal atomic layer deposition of Ru on itself. The slab was cut from the crystal at rev-vdW-DF2's lattice (a = 2.711, c = 4.276 Å), and is 6.4 Å thick, with its lowest 50% of atoms held. In rev-vdW-DF2's tests of this slab with Cl, CO and an adatom, a finer k-mesh than the energies' moved an energy of adsorption by up to 0.01 eV (0.5%), a wider cell (where the site was the same) by 0.01 eV (0.6%), and more held layers by 0.07 eV (3.3%), where the percentages are of those energies' mean size.", "method": "Plane-wave PAW DFT in our DFT code. rev-vdW-DF2 made the structures and vibrations, from starts that learned potentials proposed, and r²SCAN+rVV10, optB88-vdW and RPBE are single points on those structures. optB88-vdW is close kin to rev-vdW-DF2, so their agreement shows little. RPBE has no dispersion, so it binds large fragments too weakly, to the slab and to each other. A star marks what is adsorbed. Energies are electronic, with no zero-point energy unless they say so. PET-MAD ran with D3 dispersion. The slab is Ru64, with its lowest 32 atoms held, in a cell of 1.02 nm² by 22.5 Å, with a dipole correction. Its k-mesh is 2×2 shifted for structures and 3×3 shifted for energies, which are extrapolated from a Gaussian smearing of 0.2 eV. Each energy had a search for lower electronic states. rev-vdW-DF2's also tested for a magnet, and the other methods have spin only where it found one. In a bond or a structure the slab's atoms are marked (s) and the layer's (l), and z is from the slab's highest atom under the layer alone. Atoms count as bonded within 1.22 times the sum of their covalent radii plus 0.1 Å, and hollows of different stacking aren't told apart. Wavenumbers are with the slab held still, so by the reduced mass the stretch of a bond to one of its atoms is too low, by up to about half where that atom is much the lighter. The layer is held still too, so the stretch of a heavy atom's bond to one of its light atoms can be several times too low. The layer's copies are spectators, and whatever the equation names is added to them. Every structure has that same count, which stay whole on the slab but are arranged anew, and its energy is taken against the layer alone, as its own search arranged it, which needn't be the lowest way. What is added can squeeze the spectators into the rest of a small cell, which can cost more than on a wide face at this coverage. Only a metal atom that is added, bare or in a complex, may bond to spectators, and not if one of its ligands is their like. Any other bond to one counts as another species, and so as another step. Whether such a layer would form, or last at a process's temperature, isn't tested here. Each reactant and product is at its lowest found, in a cell of its own with the whole layer.", "the_layer_alone_in_rev-vdW-DF2": {"copies_by_their_bonds": {"C to 3 Ru": 4, "C to 2 Ru": 2}}, "search": "The learned potential PET-MAD began 18 scans and 40 guesses with the bonds half made, tried tops in 64 further arrangements of the spectators, and refined the lowest. DFT tried 3 of its lowest paths, and a lower one may exist. Moves between sites, of the spectators too, are taken to be faster than the step.", "known_errors": ["Against 15 barriers of small molecules on Ru, Rh, Ir and NiAl, derived from measurements (three are those of functionals that match molecular beams, one of them RPBE), the mean absolute error was 0.41 eV (46% of the mean size) in rev-vdW-DF2, 0.50 (55%) in r²SCAN+rVV10, 0.35 (39%) in optB88-vdW and 0.16 (18%) in RPBE. On average rev-vdW-DF2 put the 7 from the gas 0.56 eV (77%) too low, the 5 splittings on the surface 0.29 eV (31%) too low and the 3 recombinations 0.28 eV (22%) too high. In rev-vdW-DF2, 29 differences between them of over 0.2 eV (0.87 on average) were 58% off, and 86% had the right sign. So rev-vdW-DF2 missed our pass mark (0.2 eV and 25%, with differences under 50% off and 85% right in sign). RPBE met it. Trends between faces are barely tested. No measured case had a halogen, a precursor or a large ligand, or was on Mo or a silicide.", "That check is of clean faces. Among spectators only two values were checked, water's binding among O on Ru and CO's barrier to burning among O on Rh (with 0.44 of a layer, against the measured 0.5), and the mean absolute error was 0.18 eV (20% of the mean size) in rev-vdW-DF2, 0.33 (37%) in r²SCAN+rVV10, 0.18 (21%) in optB88-vdW and 0.27 (30%) in RPBE. These are too few for a pass.", "A lower arrangement may exist. A fragment that is no step's reactant has seldom had such a start.", "Of 161 random states and tops on covered faces, a search twice as long from another seed found one lower by over 0.1 eV for 29 (18%), by 1.12 eV at most, and only a higher one for 25. It found one for 1 of the 2 that had none.", "In 14 random cases with no spin in the narrower cells, VASP's r²SCAN+rVV10 gave the saddles' heights over their two ends within 0.008 eV of this program's on average (1.0% of their mean size), and 0.04 eV at worst."], "outcome": "The top is a saddle that was converged on DFT's forces, with a negative curvature along its mode. DFT relaxations from its two sides gave the structures before and after it. Those could stop at 0.05 eV/Å, so either may be a shelf and no true minimum.", "top_above_the_reactants_eV": {"covered": {"rev-vdW-DF2": 0.47, "r²SCAN+rVV10": 0.5, "optB88-vdW": 0.42, "RPBE": 0.95, "range": "0.53 eV, 91% of their mean size (0.08 eV without RPBE)"}, "clean": {"rev-vdW-DF2": 0.34, "r²SCAN+rVV10": 0.44, "optB88-vdW": 0.3, "RPBE": 0.34}}, "top_above_the_free_molecule_eV": {"covered": {"rev-vdW-DF2": -0.45, "r²SCAN+rVV10": -0.53, "optB88-vdW": -0.72, "RPBE": 1.08, "range": "1.80 eV, 259% of their mean size (0.27 eV without RPBE)", "signs": "differ, but only by RPBE's"}, "clean": {"rev-vdW-DF2": -1.47, "r²SCAN+rVV10": -1.63, "optB88-vdW": -1.51, "RPBE": -0.15}}, "rise_of_the_top_from_the_clean_face_eV": {"rev-vdW-DF2": 1.01, "r²SCAN+rVV10": 1.1, "optB88-vdW": 0.79, "RPBE": 1.23, "range": "0.44 eV, 43% of their mean size (0.31 eV without RPBE)", "signs": "agree"}, "rates": {"about": "By transition-state theory, at kT/h over the highest in free energy of the top and the two sides, with no tunnelling, diffusion or count of equivalent paths. Where two fragments meet, a constant is per site, and is to be multiplied by both coverages. The adsorbate's atoms vibrate harmonically on a rigid slab, with imaginary modes and those under 50 cm⁻¹ raised to that, which understates the entropy of what is loosely bound. They leave out the layer's own vibrations and the entropy of its arrangements. The products apart have no energy here, so no rise to them is counted.", "°C": [200, 300, 400], "forward": {"rev-vdW-DF2_zero_point_change_to_the_top_eV": -0.06, "rev-vdW-DF2_prefactor_over_the_top_at_300_°C_per_s": "9.2e+11", "log10_rate_constant_per_s": {"rev-vdW-DF2": [7.6, 8.4, 8.9], "r²SCAN+rVV10": [7.2, 8.1, 8.7], "optB88-vdW": [8.1, 8.8, 9.3], "RPBE": [2.5, 4.2, 5.3], "range": [5.6, 4.6, 4.0], "range_without_RPBE": [0.9, 0.7, 0.6]}}, "from_the_gas": {"about": "Of an ideal gas that is trapped at every collision, and then either leaves or takes this step, on 15 sites a nm². It assumes a free way to where the path begins, which may be a ready hole in the layer, so the real chance may be orders of magnitude lower.", "collisions_per_site_and_s_at_10_Pa": [10000.0, 9500.0, 8700.0], "log10_chance_per_collision_if_the_way_in_is_free": {"rev-vdW-DF2": [-1.0, -1.7, -2.2], "r²SCAN+rVV10": [-0.4, -1.1, -1.6], "optB88-vdW": [0.0, -0.1, -0.4], "RPBE": [-17.3, -15.2, -13.7], "range": [17.3, 15.1, 13.3], "range_without_RPBE": [1.0, 1.6, 1.8]}}}, "in_rev-vdW-DF2": {"apart": {"(CH3)2NNH2*": "N to 1 Ru", "NH2*": "N to 2 Ru"}, "along_the_path": {"before": {"eV_against_the_top_on_the_structures_mesh": -0.33, "parting_N5–N10_Å": 1.49, "bonded": "N to 1 Ru (×2)"}, "top": {"eV_against_the_top_on_the_structures_mesh": 0.0, "parting_N5–N10_Å": 1.88, "bonded": "N to 1 Ru (×2)"}, "after": {"eV_against_the_top_on_the_structures_mesh": -1.12, "parting_N5–N10_Å": 3.6, "bonded": "N to 1 Ru; N to 2 Ru"}}, "at_the_top": {"bonds_to_the_slab_Å": {"N5–Ru(s)": [2.17], "N10–Ru(s)": [2.02]}, "own_bonds_Å": {"C1–N5": 1.46, "N5–C6": 1.46}, "bader_charge_e": -0.1, "bader_charges_e": {"C1": 0.32, "N5": -0.76, "C6": 0.31, "N10": -0.8}, "work_function_eV": {"the_layer_alone": 3.84, "with_it": 3.47}, "wavenumbers_cm-1": "378i 108 161 187 220 233 287 325 357 379 474 508 604 833 886 918 988 1048 1095 1147 1171 1359 1365 1386 1411 1428 1437 1466 2822 2883 2901 2944 2993 3042 3305 3410", "to_the_nearest_spectators_Å": ["H4–H(l) 1.88", "H11–H(l) 1.95", "H7–H(l) 2.06"], "structure_Å": "C1 0.00 0.00 2.84; H2 -0.89 -0.01 2.18; H3 -0.27 0.50 3.80; H4 0.26 -1.05 3.07; N5 1.12 0.67 2.19; C6 2.22 0.78 3.14; H7 3.02 1.41 2.72; H8 1.88 1.19 4.11; H9 2.65 -0.22 3.32; N10 0.40 2.40 2.01; H11 1.10 2.93 2.54; H12 -0.45 2.33 2.57; Ru(s) 1.49 0.36 0.07; Ru(s) 0.19 2.67 0.03; H(l) 0.37 -2.57 1.98; H(l) 2.97 3.25 2.06; H(l) 4.73 0.47 2.10"}}, "notes": ["In RPBE the reactant lies above the free molecule at this structure, so barriers and rates from that state mean little there."], "doubts": ["The barrier to getting through the layer from the gas has no estimate here, and may be what limits this step."], "run_times": ["a search for a fragment's layers with the learned potential PET-MAD (120 atoms): 2,572 s on 16 vCPUs (AMD EPYC).", "anneals by molecular dynamics, and relaxations with a learned potential, and not DFT (88 atoms): 100 s on one shared H100.", "relaxations with a learned potential, and not DFT (88 atoms): 2 s on one shared H100.", "rev-vdW-DF2 relaxation of a slab in our DFT code, 4 runs (88 atoms): 51 to 123 s each on 16 vCPUs (AMD EPYC).", "rev-vdW-DF2 single point on a slab in our DFT code, with a search for lower electronic states, 3 runs (88 to 100 atoms): 33 to 317 s each on 16 vCPUs (AMD EPYC).", "a search for a fragment's poses with the learned potential PET-MAD (76 atoms): 376 s on 16 vCPUs (AMD EPYC).", "a search for a step's saddles with the learned potential PET-MAD, 2 runs (76 to 100 atoms): 969 to 1,659 s each on 16 vCPUs (AMD EPYC, Intel Xeon).", "a search for a fragment's poses among spectators with the learned potential PET-MAD (100 atoms): 587 s on 16 vCPUs (Intel Xeon).", "rev-vdW-DF2 search for a saddle and its ends in our DFT code, with the learned potential PET-MAD choosing the steps (100 atoms): 1,144 s on 16 vCPUs (Intel Xeon).", "r²SCAN+rVV10 single point on a slab in our DFT code, with a search for lower electronic states, 2 runs (88 to 100 atoms): 124 to 311 s each on 16 vCPUs (AMD EPYC, Intel Xeon).", "optB88-vdW single point on a slab in our DFT code, with a search for lower electronic states, 2 runs (88 to 100 atoms): 43 to 82 s each on 16 vCPUs (AMD EPYC, Intel Xeon).", "RPBE single point on a slab in our DFT code, with a search for lower electronic states, 2 runs (88 to 100 atoms): 35 to 45 s each on 16 vCPUs (AMD EPYC).", "rev-vdW-DF2 force constants of an adsorbate by finite differences in our DFT code, 2 runs (100 atoms): 948 to 1,107 s each on 16 vCPUs (AMD EPYC, Intel Xeon)."]}